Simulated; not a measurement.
{"formula": "KI", "space_group": "Fm-3m", "property": "the electronic and static permittivities, Born charges and optical vibrations at Γ", "method": {"name": "the dielectric response, starting from the crystal as relaxed in r²SCAN+rVV10", "program": "our DFT code", "run_in": "r²SCAN+rVV10", "as_run": ["Our DFT code calculated the response to a field by perturbation theory in r²SCAN, and the vibrations at Γ from displacements in r²SCAN+rVV10, for the relaxed crystal."], "by_quantity": ["birefringence: r²SCAN, of the electrons alone, at long wavelengths; in size", "electronic permittivity: r²SCAN", "refractive index: r²SCAN, of the electrons alone, at long wavelengths"], "in_general": "Perturbation theory gives the electronic permittivity and, except in most magnets, the Born charges. Where it can't take the ground state's functional, another stands in. Harmonic vibrations give the ions' part. Against measurements, r²SCAN's electronic permittivity was typically 5% off (HSE06's 2%), at worst 31% high or 66% low, and the top frequency 3%. Across 120 crystals, r²SCAN's static permittivity was typically 4% off below 20, and 21% above. Our DFT code gives the electrons' response and force constants. A repeat uses VASP. Our own scripts take slopes where runs give only forces or Berry phases, impose symmetry and sum rules, find the modes, and apply Gonze and Lee's formulas."}, "notes": ["Our DFT code calculated the response to a field by perturbation theory in r²SCAN, and the vibrations at Γ from displacements in r²SCAN+rVV10, for the relaxed crystal."], "values": {"electronic_permittivity": "2.78 (in r²SCAN)", "static_permittivity": 4.7, "refractive_index": "1.667 (in r²SCAN)", "birefringence": "0 (in r²SCAN)", "lowest_optical_vibration_at_Γ_in_cm⁻¹": 110, "highest_vibration_at_Γ_without_the_longitudinal_shift_in_cm⁻¹": 110, "highest_vibration_at_Γ_with_the_longitudinal_shift_in_cm⁻¹": 143}, "structure": {"cell": {"a": 7.006}, "sites": [["K", "4a", 0, 0, 0], ["I", "4b", 0.5, 0.5, 0.5]], "relaxed_in": "r²SCAN+rVV10", "starting_structure": "a measured one from the Crystallography Open Database"}, "notes_on_the_results": {"notes": ["Electronic permittivity ε∞, with the ions held: 2.78. Well below the gap and above the vibrations, the mean gives a refractive index of 1.667.", "Born charges in e, as means over directions: K +1.11, I −1.11.", "Static permittivity, with the ions free and the cell held: 4.72. The ions' part comes from the vibration at 110 cm⁻¹, whose kinetic energy is 76% K and 24% I.", "Optical vibrations at Γ, without the longitudinal shift, in cm⁻¹: 110* (×3). Those marked * are infrared-active. With the field that a long polar wave brings, the highest frequency in any direction is 143 cm⁻¹."]}, "run_times": {"this_calculation": ["Our DFT code, r²SCAN+rVV10 finite-difference Γ-point phonons with their ground state (2 atoms, 5×5×5 k-mesh): 37 s on 4 vCPUs (Intel Xeon).", "Our DFT code, r²SCAN DFPT permittivity and Born charges with their ground state (2 atoms, 5×5×5 k-mesh, 6×6×6 k-mesh for the field's response in a reduced basis): 77 s on 4 vCPUs (Intel Xeon).", "Together these used 7.6 vCPU-minutes."]}}